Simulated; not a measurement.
{"formula": "LaRu2GeP", "space_group": "I4mm", "property": "band gap", "method": {"name": "HSE06, without phonons or spin–orbit coupling", "program": "dft", "known_error": "In our tests HSE06 closed several narrow gaps, of up to 0.3 eV, and an optical one of 0.75 eV. A zero can also be false where the real crystal has a lower symmetry."}, "structure": {"cell": {"a": 4.176, "c": 10.287}, "sites": [["La", "2a", 0, 0, 0], ["Ru", "4b", 0, 0.5, 0.2394], ["Ge", "2a", 0, 0, 0.3641], ["P", "2a", 0, 0, 0.6397]], "relaxed_in": "r²SCAN", "starting_structure": "a calculated one from the Open Quantum Materials Database"}, "values": {"band_gap_eV": 0.0}, "ground_state": {"method": "r²SCAN", "program": "dft", "energy_above_hull_meV_per_atom": 0, "band_gap_eV": 0.0, "magnetic_order": "none"}, "run_times": {"this_property": ["HSE06 single point with band energies (5 atoms, 243 k-points, bands at 7 k-points): 81 s on 16 vCPUs (AMD EPYC)."]}}